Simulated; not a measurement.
{"formula": "LiSrN", "space_group": "P4_2/mmc", "property": "dielectric response", "method": {"name": "r²SCAN perturbation theory, at 0 K", "program": "dft", "known_error": "In our tests against measurements, in r²SCAN, electronic permittivities of main-group and closed-shell compounds were typically 4% too high (65 crystals), and static ones under 20 were 4% off (85, mostly measured at room temperature)."}, "notes": ["In our tests on crystals that have gaps under 1.5 eV and no Pb or Bi, the electronic permittivity was up to 40% off.", "The indices and the reflectance, at normal incidence, hold well below the gap and above the vibrations, and the polarisability is by Clausius and Mossotti's relation. A single permittivity is a mean over directions, and the single index and the reflectance follow from the mean electronic permittivity. The principal indices are listed lowest first, and the birefringence is their spread.", "Tensors have x along a and y in the plane of a and b, and a Born tensor is that of the atom at its site's listed position, with a row for each direction of the field.", "The listed frequencies are harmonic, at Γ and transverse, with each degenerate set given once. Stability away from Γ wasn't calculated."], "caution": "Some of these results are doubtful; see the notes after them.", "structure": {"cell": {"a": 3.911, "c": 7.059}, "sites": [["Li", "2a", 0, 0, 0], ["Sr", "2f", 0.5, 0.5, 0.25], ["N", "2c", 0, 0.5, 0]], "relaxed_in": "r²SCAN", "starting_structure": "a calculated one from the Materials Project"}, "values": {"static_permittivity": 12.4, "electronic_permittivity": 5.85, "ionic_permittivity": 6.56, "refractive_index": 2.42, "principal_refractive_indices": [2.341, 2.341, 2.568], "birefringence": 0.227, "reflectance_below_the_gap": 0.172, "electronic_polarisability_Å3_per_formula_unit": 7.96, "static_permittivity_tensor": [[10.2, 0, 0], [0, 10.2, 0], [0, 0, 16.7]], "electronic_permittivity_tensor": [[5.48, 0, 0], [0, 5.48, 0], [0, 0, 6.59]], "born_charges_e": [{"site": "Li", "mean": 0.89, "tensor": [[0.76, 0, 0], [0, 1.0, 0], [0, 0, 0.91]]}, {"site": "Sr", "mean": 1.9, "tensor": [[1.74, 0, 0], [0, 1.74, 0], [0, 0, 2.23]]}, {"site": "N", "mean": -2.79, "tensor": [[-2.8, 0, 0], [0, -2.44, 0], [0, 0, -3.14]]}], "infrared_active_frequencies_cm-1": [191, 259, 278, 319, 378, 609], "permittivity_that_each_adds": [0.29, 2.19, 1.79, 1.19, 0.73, 0.37], "other_optical_frequencies_cm-1": [118, 209, 256, 463], "highest_polar_longitudinal_frequency_cm-1": 647}, "ground_state": {"method": "r²SCAN", "program": "dft", "energy_above_hull_meV_per_atom": 0, "magnetic_order": "none"}, "notes_on_the_results": {"notes": ["The k-mesh may be coarse for the vibrations. It wasn't refined further, since a small error in their forces would change the static permittivity by under 4%.", "The least direct gap is only 1.23 eV in r²SCAN, whose gaps are usually too narrow, so the electronic permittivity and the figures that grow with it may be too large. In our tests r²SCAN's ε∞ was 7% above measurement in GaAs, but 29% in Cu₂O, whose band edge has d states.", "Of the 6.56 that the ions add to the mean permittivity, 2.19 comes from the vibration at 259 cm⁻¹ (kinetic energy 71% N, 18% Sr and 11% Li), 1.79 from that at 278 cm⁻¹ (66% N, 18% Li and 16% Sr) and 1.19 from that at 319 cm⁻¹ (83% Li and 16% N). The lowest vibration that adds 0.1 or more is at 191 cm⁻¹ (72% N and 25% Li), and adds 0.29. The polar vibrations' mean frequency, weighted by what each adds and taken over inverse squares, is 284 cm⁻¹.", "The lowest optical vibration's kinetic energy is 100% Sr, and the highest one's 74% Li and 26% N.", "The structure's symmetry forbids piezoelectricity.", "The remaining notes are on the crystal's structure and ground state.", "At its size, the gap in r²SCAN is typically 20 to 40% too narrow, by our tests, and can be under half the real one."]}, "run_times": {"this_property": ["r²SCAN DFPT Γ-point phonons, permittivity and Born charges with their ground state (6 atoms, 192 k-points, further k-points of its own for the field's response): 19 s on 16 vCPUs (AMD EPYC)."]}}